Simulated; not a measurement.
{"formula": "ScMgRu", "space_group": "Cmcm", "property": "electric field gradients and quadrupole couplings", "method": {"name": "r²SCAN", "program": "dft", "known_error": "In our tests on 74 crystals, 83 quadrupole couplings of various elements lay typically 10% from the measured ones, and within 25% four times in five, though small ones can be far off."}, "notes": ["The gradients are for atoms at rest. Vzz is the tensor's principal value of largest size. A coupling is the size of eQVzz/h, for the isotope's tabulated quadrupole moment Q (Stone, IAEA, INDC(NDS)-0833, 2021)."], "caution": "Some of these results are doubtful; see the notes after them.", "values": {"sites": {"Sc": {"Vzz_1e21_V_per_m2": 2.01, "asymmetry": 0.69, "Vzz_axis": "along b", "isotope": "45Sc", "quadrupole_coupling_size_MHz": 10.7, "highest_NQR_line_MHz": 2.17}, "Mg": {"Vzz_1e21_V_per_m2": 0.93, "asymmetry": 0.96, "isotope": "25Mg", "quadrupole_coupling_size_MHz": 4.46, "highest_NQR_line_MHz": 1.19}, "Ru": {"Vzz_1e21_V_per_m2": 5.64, "asymmetry": 0.46, "isotope": "101Ru", "quadrupole_coupling_size_MHz": 62.7, "highest_NQR_line_MHz": 18.1}}}, "structure": {"cell": {"a": 3.297, "b": 14.198, "c": 4.523}, "sites": [["Sc", "4c", 0, 0.0732, 0.25], ["Mg", "4c", 0, 0.7672, 0.25], ["Ru", "4c", 0, 0.4175, 0.25]], "relaxed_in": "r²SCAN", "starting_structure": "a calculated one from the Alexandria database"}, "ground_state": {"method": "r²SCAN", "program": "dft", "energy_above_hull_meV_per_atom": 36, "magnetic_order": "none"}, "notes_on_the_results": {"notes": ["At Mg and Ru, a coarser mesh of k-points may change the gradient by up to a quarter, or by 0.04 × 10²¹ V/m² where it is small.", "Where the asymmetry is near 1, Vzz's sign and axis say little."]}, "run_times": {"this_property": ["r²SCAN single point with electric field gradients (6 atoms, 4,200 k-points): 17 s on 16 vCPUs (AMD EPYC).", "r²SCAN single point with electric field gradients (6 atoms, 1,800 k-points): 27 s on 4 vCPUs (AMD EPYC).", "Together these used 6.3 vCPU-minutes."]}}